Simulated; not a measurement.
{"formula": "BaZnSbF7", "space_group": "P2_1/c", "property": "relaxed structure and formation energy", "method": {"name": "r²SCAN", "program": "dft", "known_error": "On oxides and halides in our tests, it missed measured formation enthalpies by 0.07 eV per atom and volumes by 1% on average. Its competing phases and elements may have used any of our builds. Put on one zero, their energies agreed within 0.13 meV per atom in nine of ten, but about one magnetic run in fifty ended in another state."}, "notes": ["The values with spin–orbit coupling rest on a further run, with no atom moved. All the others leave it out.", "The hull is built from a list of measured and predicted phases of these elements, in the same method. Most of those were relaxed by a learned potential and then loosely by DFT, which in a few left the potential's cell as it was.", "A label such as F1 counts that element's sites, in the structure's order.", "The formation energy is relative to bcc Ba, hcp Zn, rhombohedral Sb and F₂ molecules.", "Our list of phases has no other structure of this formula, so none was compared.", "The gap of a halide in r²SCAN is typically 25 to 35% too narrow, by our tests."], "structure": {"cell": {"a": 5.326, "b": 11.176, "c": 9.879, "beta": 94.02}, "sites": [["Ba", "4e", 0.2411, 0.1583, 0.0359], ["Zn", "4e", 0.2, 0.6497, 0.7851], ["Sb", "4e", 0.2789, 0.5773, 0.1411], ["F", "4e", 0.0024, 0.6968, 0.2215], ["F", "4e", 0.1379, 0.1218, 0.6345], ["F", "4e", 0.1425, 0.5668, 0.6156], ["F", "4e", 0.3146, 0.7279, 0.9545], ["F", "4e", 0.3568, 0.0077, 0.3647], ["F", "4e", 0.3445, 0.5307, 0.3369], ["F", "4e", 0.4834, 0.7265, 0.2096]], "relaxed_in": "r²SCAN", "before_relaxation": {"source": "a calculated one from the Alexandria database", "space_group": "P2_1/c", "cell": {"a": 5.821, "b": 10.956, "c": 9.969, "beta": 95.08}, "sites": [["Ba", "4e", 0.2437, 0.154, 0.0368], ["Zn", "4e", 0.1969, 0.6443, 0.7978], ["Sb", "4e", 0.2985, 0.5802, 0.1477], ["F", "4e", 0.033, 0.6907, 0.2353], ["F", "4e", 0.0931, 0.1243, 0.6066], ["F", "4e", 0.1143, 0.5688, 0.6213], ["F", "4e", 0.3571, 0.7118, 0.9718], ["F", "4e", 0.3578, 0.0185, 0.3644], ["F", "4e", 0.3768, 0.5191, 0.3453], ["F", "4e", 0.4787, 0.7323, 0.2268]]}}, "values": {"formation_energy_eV_per_atom": -3.016, "energy_above_hull_meV_per_atom": 54, "cohesive_energy_eV_per_atom": 4.24, "band_gap_eV": 4.97, "gap_is_direct": false, "least_direct_gap_eV": 5.0, "density_g_per_cm3": 5.18, "volume_Å3_per_atom": 14.66, "magnetic_order": "none", "formation_energy_with_spin_orbit_eV_per_atom": -3.011, "band_gap_with_spin_orbit_eV": 4.91, "least_direct_gap_with_spin_orbit_eV": 4.94, "dimensions_of_bonding": 3, "is_polar": false, "nearest_neighbours_Å": {"Zn–F": 1.92, "Sb–F": 2.01, "Ba–F": 2.65}, "neighbours": {"Ba": "11 F at 2.65 to 3.23 Å [2 more F at 3.67 to 3.73 Å]", "Zn": "6 F at 1.92 to 2.21 Å [ZnF₆ octahedron, uneven bonds, angles 74 to 113°]", "Sb": "6 F at 2.01 to 2.51 Å [1 more F at 2.95 Å]", "F1": "1 Zn at 2.09 Å, 1 Sb at 2.18 Å (Zn–F–Sb 106°) and 2 Ba at 2.84 and 3.21 Å", "F2": "1 Zn at 2.04 Å, 1 Sb at 2.35 Å (Zn–F–Sb 115°) and 1 Ba at 2.71 Å", "F3": "1 Zn at 1.92 Å and 2 Ba at 2.65 and 2.70 Å", "F4": "1 Zn at 1.95 Å, 1 Sb at 2.51 Å and 2 Ba at 2.68 and 3.23 Å", "F5": "1 Zn at 2.08 Å and 1 Sb at 2.09 Å (Zn–F–Sb 131°)", "F6": "1 Sb at 2.01 Å and 2 Ba at 2.84 and 2.96 Å", "F7": "1 Sb at 2.08 Å, 1 Zn at 2.21 Å (Sb–F–Zn 105°) and 2 Ba at 2.92 and 3.19 Å"}, "shortest_distances_of_other_pairs_Å": {"Zn–Sb": 3.4, "Ba–Zn": 3.72}, "lowest_mixture_of_other_formulas": [{"formula": "BaSbF5", "space_group": "Pbcm", "share_of_atoms": 0.7, "formation_energy_eV_per_atom": -3.275, "structure_is_from": "the Materials Project"}, {"formula": "ZnF2", "space_group": "P4_2/mnm", "share_of_atoms": 0.3, "formation_energy_eV_per_atom": -2.591, "structure_is_from": "the Materials Project"}], "energy_above_that_mixture_meV_per_atom": 54}, "notes_on_the_results": {"notes": ["DFT reaches this structure both by itself and after a learned potential has taken the relaxation's first steps. No distortion of lower symmetry was looked for, except any that an order of spins or orbitals brings, so the crystal may be unstable against one.", "Through its 11 F, Ba shares a face with 1 Zn, edges with 4 Ba, 2 Zn and 3 Sb, and corners with 2 Ba, 2 Zn and 3 Sb. Through its 6 F, Zn shares a face with 1 Ba, edges with 2 Ba and 1 Sb, and corners with 2 Ba and 3 Sb. Through its 6 F, Sb shares edges with 3 Ba and 1 Zn, and corners with 3 Ba and 3 Zn.", "No moments survive from a start with parallel spins.", "The band gap is indirect, from the zone-boundary point k = (0.5, 0, 0) to a point near k = (0.5, 0.44, 0). At their nearest, the two edges' k-points lie 0.25 Å⁻¹ apart. The least direct gap lies at the zone-boundary point k = (0.5, 0, 0). Here k is in the reciprocal axes of the conventional cell."]}, "run_times": {"relaxation_and_ground_state": ["The learned potential PET-MAD, first guess at the structure, which DFT may not use (40 atoms): 23 s on 4 vCPUs (AMD EPYC).", "r²SCAN single point, 3 runs (40 atoms): from 14 s (20 k-points, spin-polarised) to 16 s (72 k-points) on 16 vCPUs (AMD EPYC), summing to 46 s.", "r²SCAN single point (40 atoms, 12 k-points): 27 s on 4 vCPUs (Intel Xeon).", "r²SCAN relaxation, 3 runs (40 atoms): from 8 s (12 k-points, 2 steps) to 18 s (12 k-points, 9 steps) on 16 vCPUs (AMD EPYC), summing to 41 s.", "r²SCAN single point with band energies, 3 runs (40 atoms, 20 k-points): from 11 s (bands at 10 k-points) to 30 s (bands at 20 k-points) on 16 vCPUs, summing to 70 s.", "r²SCAN+SOC single point with band energies (40 atoms, 12 k-points, bands at 14 k-points): 41 s on 16 vCPUs (Intel Xeon).", "Together these used 56 vCPU-minutes."]}}